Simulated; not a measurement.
{"series": "A free film of a compound in the phase antipolar orthorhombic (Pbca) with (201) faces, 8 layers of cations thick, at its crystal's own lattice, with 6 × (H2O taken up) on each face of the cell", "what_changes": "the compound", "about": "These values are gathered from the members' own records, and the series may have further members that aren't given here. A pair of members is compared in the methods that have both. The methods disagree on it if two put it in opposite orders, each by more than any stated margin, and it's otherwise too close to tell if one is within that margin. Signs are counted likewise. A percentage is null where the mean size is within the margin. Agreement between methods doesn't show that they're right.", "quantities": [{"quantity": "the mean surface energy of its two faces, against free H2O at 0 K, in J/m²", "methods_and_checks": ["Single points, in VASP unless another code is named, on r²SCAN+rVV10 structures that the learned potential PET-MAD searched, at 0 K with static nuclei. One-shot HSE06 is HSE06's energy and levels on r²SCAN+rVV10's orbitals, without self-consistency. r²SCAN+rVV10's adsorption energies of water, with no vibrations, against 10 heats measured on oxides' powders: 39% off on average (our mark is 25%), and 10 are too large in size; the changes between them are 59% off (mark 50%), and 26 of 33 go the right way. This missed our marks. r²SCAN+rVV10's adsorption energies of water and ammonia, with no vibrations, against 6 from thermal desorption off single faces of TiO2 and MgO: 24% off on average (our mark is 25%), and 5 are too large in size; the changes between them are 40% off (mark 50%), and 6 of 6 go the right way. This met our marks. r²SCAN+rVV10's surface energies with water, against 7 measured on powders: 62% off on average (our mark is 25%), and 0 are too large in size; the changes between them are 92% off (mark 50%), and 13 of 17 go the right way. This missed our marks. A search with twice the effort, from another seed, found a lower form, by over 0.02 J/m², in 3 of 34 films with an ending or moved ions that keep their phase. The largest gain was 0.09 J/m², or 8% of their mean surface energy. The records give the forms so found, but a film with no such start may have missed as much."], "members": [{"member": "HfO2", "note": "Some of its molecules are on no cation, and its levels depend on how those are turned, so they aren't compared.", "r²SCAN+rVV10": -0.052, "r²SCAN": -0.127, "PBEsol": -0.192, "LDA": -0.444, "one-shot HSE06": -0.047}, {"member": "ZrO2", "note": "Some of its molecules are on no cation, and its levels depend on how those are turned, so they aren't compared.", "r²SCAN+rVV10": -0.067, "r²SCAN": -0.134, "PBEsol": -0.201, "LDA": -0.445, "one-shot HSE06": -0.054}, {"member": "Hf0.5Zr0.5O2", "note": "Some of its molecules are on no cation, and its levels depend on how those are turned, so they aren't compared.", "r²SCAN+rVV10": -0.059, "r²SCAN": -0.131, "PBEsol": -0.194, "LDA": -0.44, "one-shot HSE06": -0.056}], "agreement": {"margin": 0.02, "all methods": {"on_each_member's_sign": {"agree": 3, "disagree": 0}, "on_each_pair's_order": {"agree": 0, "disagree": 0, "too_close_to_tell": 3}}, "r²SCAN against r²SCAN+rVV10": {"on_each_member's_sign": {"agree": 3, "disagree": 0}, "on_each_pair's_order": {"agree": 0, "disagree": 0, "too_close_to_tell": 3}, "mean_difference": -0.0713, "mean_absolute_difference_as_percent_of_the_mean_size": 120.2, "mean_absolute_difference_in_changes_between_members_as_percent_of_their_mean_size": null}, "PBEsol against r²SCAN+rVV10": {"on_each_member's_sign": {"agree": 3, "disagree": 0}, "on_each_pair's_order": {"agree": 0, "disagree": 0, "too_close_to_tell": 3}, "mean_difference": -0.136, "mean_absolute_difference_as_percent_of_the_mean_size": 229.8, "mean_absolute_difference_in_changes_between_members_as_percent_of_their_mean_size": null}, "LDA against r²SCAN+rVV10": {"on_each_member's_sign": {"agree": 3, "disagree": 0}, "on_each_pair's_order": {"agree": 0, "disagree": 0, "too_close_to_tell": 3}, "mean_difference": -0.384, "mean_absolute_difference_as_percent_of_the_mean_size": 646.6, "mean_absolute_difference_in_changes_between_members_as_percent_of_their_mean_size": null}, "one-shot HSE06 against r²SCAN+rVV10": {"on_each_member's_sign": {"agree": 3, "disagree": 0}, "on_each_pair's_order": {"agree": 0, "disagree": 0, "too_close_to_tell": 3}, "mean_difference": 0.007, "mean_absolute_difference_as_percent_of_the_mean_size": 11.8, "mean_absolute_difference_in_changes_between_members_as_percent_of_their_mean_size": null}}}, {"quantity": "the film's energy over the compound's usual crystal, against free H2O at 0 K, in meV per cation", "methods_and_checks": ["Single points, in VASP unless another code is named, on r²SCAN+rVV10 structures that the learned potential PET-MAD searched, at 0 K with static nuclei. One-shot HSE06 is HSE06's energy and levels on r²SCAN+rVV10's orbitals, without self-consistency. r²SCAN+rVV10's adsorption energies of water, with no vibrations, against 10 heats measured on oxides' powders: 39% off on average (our mark is 25%), and 10 are too large in size; the changes between them are 59% off (mark 50%), and 26 of 33 go the right way. This missed our marks. r²SCAN+rVV10's adsorption energies of water and ammonia, with no vibrations, against 6 from thermal desorption off single faces of TiO2 and MgO: 24% off on average (our mark is 25%), and 5 are too large in size; the changes between them are 40% off (mark 50%), and 6 of 6 go the right way. This met our marks. r²SCAN+rVV10's surface energies with water, against 7 measured on powders: 62% off on average (our mark is 25%), and 0 are too large in size; the changes between them are 92% off (mark 50%), and 13 of 17 go the right way. This missed our marks. A search with twice the effort, from another seed, found a lower form, by over 0.02 J/m², in 3 of 34 films with an ending or moved ions that keep their phase. The largest gain was 0.09 J/m², or 8% of their mean surface energy. The records give the forms so found, but a film with no such start may have missed as much."], "members": [{"member": "HfO2", "note": "Some of its molecules are on no cation, and its levels depend on how those are turned, so they aren't compared.", "r²SCAN+rVV10": 9.1, "r²SCAN": 7.6, "PBEsol": -13.2, "LDA": -99.3, "one-shot HSE06": 43.4}, {"member": "ZrO2", "note": "Some of its molecules are on no cation, and its levels depend on how those are turned, so they aren't compared.", "r²SCAN+rVV10": 1.4, "r²SCAN": 0.4, "PBEsol": -18.0, "LDA": -104.2, "one-shot HSE06": 38.6}, {"member": "Hf0.5Zr0.5O2", "note": "Some of its molecules are on no cation, and its levels depend on how those are turned, so they aren't compared.", "r²SCAN+rVV10": 4.4, "r²SCAN": 2.8, "PBEsol": -15.5, "LDA": -101.2, "one-shot HSE06": 38.6}], "agreement": {"margin": 3.0, "all methods": {"on_each_member's_sign": {"agree": 0, "disagree": 3}, "on_each_pair's_order": {"agree": 1, "disagree": 0, "too_close_to_tell": 2}}, "r²SCAN against r²SCAN+rVV10": {"on_each_member's_sign": {"agree": 1, "disagree": 0, "too_close_to_tell": 2}, "on_each_pair's_order": {"agree": 2, "disagree": 0, "too_close_to_tell": 1}, "mean_difference": -1.37, "mean_absolute_difference_as_percent_of_the_mean_size": 27.5, "mean_absolute_difference_in_changes_between_members_as_percent_of_their_mean_size": 7.8}, "PBEsol against r²SCAN+rVV10": {"on_each_member's_sign": {"agree": 0, "disagree": 2, "too_close_to_tell": 1}, "on_each_pair's_order": {"agree": 1, "disagree": 0, "too_close_to_tell": 2}, "mean_difference": -20.5, "mean_absolute_difference_as_percent_of_the_mean_size": 413.4, "mean_absolute_difference_in_changes_between_members_as_percent_of_their_mean_size": 37.7}, "LDA against r²SCAN+rVV10": {"on_each_member's_sign": {"agree": 0, "disagree": 2, "too_close_to_tell": 1}, "on_each_pair's_order": {"agree": 1, "disagree": 0, "too_close_to_tell": 2}, "mean_difference": -107.0, "mean_absolute_difference_as_percent_of_the_mean_size": 2145.0, "mean_absolute_difference_in_changes_between_members_as_percent_of_their_mean_size": 36.4}, "one-shot HSE06 against r²SCAN+rVV10": {"on_each_member's_sign": {"agree": 2, "disagree": 0, "too_close_to_tell": 1}, "on_each_pair's_order": {"agree": 2, "disagree": 0, "too_close_to_tell": 1}, "mean_difference": 35.2, "mean_absolute_difference_as_percent_of_the_mean_size": 709.4, "mean_absolute_difference_in_changes_between_members_as_percent_of_their_mean_size": 39.0}}}, {"quantity": "the energy of the change from the bare film, against free H2O at 0 K, in eV for each (H2O taken up)", "methods_and_checks": ["Single points, in VASP unless another code is named, on r²SCAN+rVV10 structures that the learned potential PET-MAD searched, at 0 K with static nuclei. One-shot HSE06 is HSE06's energy and levels on r²SCAN+rVV10's orbitals, without self-consistency. r²SCAN+rVV10's adsorption energies of water, with no vibrations, against 10 heats measured on oxides' powders: 39% off on average (our mark is 25%), and 10 are too large in size; the changes between them are 59% off (mark 50%), and 26 of 33 go the right way. This missed our marks. r²SCAN+rVV10's adsorption energies of water and ammonia, with no vibrations, against 6 from thermal desorption off single faces of TiO2 and MgO: 24% off on average (our mark is 25%), and 5 are too large in size; the changes between them are 40% off (mark 50%), and 6 of 6 go the right way. This met our marks. r²SCAN+rVV10's surface energies with water, against 7 measured on powders: 62% off on average (our mark is 25%), and 0 are too large in size; the changes between them are 92% off (mark 50%), and 13 of 17 go the right way. This missed our marks. A search with twice the effort, from another seed, found a lower form, by over 0.02 J/m², in 3 of 34 films with an ending or moved ions that keep their phase. The largest gain was 0.09 J/m², or 8% of their mean surface energy. The records give the forms so found, but a film with no such start may have missed as much."], "members": [{"member": "HfO2", "note": "Some of its molecules are on no cation, and its levels depend on how those are turned, so they aren't compared.", "r²SCAN+rVV10": -1.571, "r²SCAN": -1.432, "PBEsol": -1.387, "LDA": -1.768, "one-shot HSE06": -1.265}, {"member": "ZrO2", "note": "Some of its molecules are on no cation, and its levels depend on how those are turned, so they aren't compared.", "r²SCAN+rVV10": -1.435, "r²SCAN": -1.303, "PBEsol": -1.288, "LDA": -1.669, "one-shot HSE06": -1.176}, {"member": "Hf0.5Zr0.5O2", "note": "Some of its molecules are on no cation, and its levels depend on how those are turned, so they aren't compared.", "r²SCAN+rVV10": -1.503, "r²SCAN": -1.368, "PBEsol": -1.336, "LDA": -1.716, "one-shot HSE06": -1.223}], "agreement": {"margin": 0.03, "all methods": {"on_each_member's_sign": {"agree": 3, "disagree": 0}, "on_each_pair's_order": {"agree": 3, "disagree": 0}}, "r²SCAN against r²SCAN+rVV10": {"on_each_member's_sign": {"agree": 3, "disagree": 0}, "on_each_pair's_order": {"agree": 3, "disagree": 0}, "mean_difference": 0.135, "mean_absolute_difference_as_percent_of_the_mean_size": 9.0, "mean_absolute_difference_in_changes_between_members_as_percent_of_their_mean_size": 5.1}, "PBEsol against r²SCAN+rVV10": {"on_each_member's_sign": {"agree": 3, "disagree": 0}, "on_each_pair's_order": {"agree": 3, "disagree": 0}, "mean_difference": 0.166, "mean_absolute_difference_as_percent_of_the_mean_size": 11.0, "mean_absolute_difference_in_changes_between_members_as_percent_of_their_mean_size": 27.2}, "LDA against r²SCAN+rVV10": {"on_each_member's_sign": {"agree": 3, "disagree": 0}, "on_each_pair's_order": {"agree": 3, "disagree": 0}, "mean_difference": -0.215, "mean_absolute_difference_as_percent_of_the_mean_size": 14.3, "mean_absolute_difference_in_changes_between_members_as_percent_of_their_mean_size": 27.2}, "one-shot HSE06 against r²SCAN+rVV10": {"on_each_member's_sign": {"agree": 3, "disagree": 0}, "on_each_pair's_order": {"agree": 3, "disagree": 0}, "mean_difference": 0.282, "mean_absolute_difference_as_percent_of_the_mean_size": 18.7, "mean_absolute_difference_in_changes_between_members_as_percent_of_their_mean_size": 34.6}}}, {"quantity": "the mean surface stress, in N/m", "methods_and_checks": ["Single points, in VASP unless another code is named, on r²SCAN+rVV10 structures that the learned potential PET-MAD searched, at 0 K with static nuclei. One-shot HSE06 is HSE06's energy and levels on r²SCAN+rVV10's orbitals, without self-consistency. It hasn't been checked against measurements. A search with twice the effort, from another seed, found a lower form, by over 0.02 J/m², in 3 of 34 films with an ending or moved ions that keep their phase. The largest gain was 0.09 J/m², or 8% of their mean surface energy. The records give the forms so found, but a film with no such start may have missed as much."], "members": [{"member": "HfO2", "note": "Some of its molecules are on no cation, and its levels depend on how those are turned, so they aren't compared.", "r²SCAN+rVV10": 0.0}, {"member": "ZrO2", "note": "Some of its molecules are on no cation, and its levels depend on how those are turned, so they aren't compared.", "r²SCAN+rVV10": -0.05}, {"member": "Hf0.5Zr0.5O2", "note": "Some of its molecules are on no cation, and its levels depend on how those are turned, so they aren't compared.", "r²SCAN+rVV10": -0.03}]}]}